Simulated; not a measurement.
{"formula": "Tl2BeBr4", "space_group": "P2_1/m", "property": "electric field gradients and quadrupole couplings", "method": {"name": "r²SCAN+rVV10", "program": "dft", "known_error": "In our tests on 74 crystals, 83 quadrupole couplings of various elements lay typically 10% from the measured ones, and within 25% four times in five, though small ones can be far off."}, "notes": ["The gradients are for atoms at rest. Vzz is the tensor's principal value of largest size. A coupling is the size of eQVzz/h, for the isotope's tabulated quadrupole moment Q (Stone, IAEA, INDC(NDS)-0833, 2021). A site's number counts its element's sites in the structure's order.", "Spin–orbit coupling is left out, which can move the gradients at and beside Tl. In our tests it moved some heavy elements' by next to nothing, and Bi's in Bi₂Se₃ by over half.", "We haven't compared a gradient at Tl1 and Tl2 with measurement, so the known error doesn't cover it.", "The remaining notes are on the crystal's structure and ground state.", "Without spin–orbit coupling, the gap in r²SCAN+rVV10 of a halide of Tl or Pb is typically about 10% too narrow.", "With spin–orbit coupling a gap in r²SCAN+rVV10 is usually too narrow, so it needn't be nearer the real one than the gap without."], "caution": "Some of these results are doubtful; see the notes after them.", "structure": {"cell": {"a": 6.712, "b": 7.054, "c": 9.334, "beta": 109.79}, "sites": [["Tl", "2e", 0.198, 0.25, 0.0308], ["Tl", "2e", 0.3166, 0.25, 0.5953], ["Be", "2e", 0.8187, 0.25, 0.2253], ["Br", "2e", 0.591, 0.25, 0.3455], ["Br", "2e", 0.6592, 0.25, 0.9749], ["Br", "4f", 0.0247, 0.0027, 0.2901]], "relaxed_in": "r²SCAN+rVV10", "starting_structure": "a guess, made by putting other elements into another crystal's structure, and relaxing or resizing it with learned potentials"}, "values": {"sites": {"Tl1": {"Vzz_1e21_V_per_m2": -7.28, "asymmetry": 0.93}, "Tl2": {"Vzz_1e21_V_per_m2": 1.38, "asymmetry": 0.37}, "Be": {"Vzz_1e21_V_per_m2": 0.05, "asymmetry": 0.2, "isotope": "9Be", "quadrupole_coupling_size_MHz": 0.064, "highest_NQR_line_MHz": 0.032}, "Br1": {"Vzz_1e21_V_per_m2": 17.8, "asymmetry": 0.16, "Vzz_axis": "towards a neighbouring Be", "isotope": "79Br", "quadrupole_coupling_size_MHz": 133, "highest_NQR_line_MHz": 66.8}, "Br2": {"Vzz_1e21_V_per_m2": 16.6, "asymmetry": 0.27, "Vzz_axis": "towards a neighbouring Be", "isotope": "79Br", "quadrupole_coupling_size_MHz": 124, "highest_NQR_line_MHz": 62.6}, "Br3": {"Vzz_1e21_V_per_m2": 12.3, "asymmetry": 0.12, "Vzz_axis": "towards a neighbouring Be", "isotope": "79Br", "quadrupole_coupling_size_MHz": 92.0, "highest_NQR_line_MHz": 46.1}}}, "ground_state": {"method": "r²SCAN+rVV10", "program": "dft", "energy_above_hull_meV_per_atom": 0, "magnetic_order": "none"}, "notes_on_the_results": {"notes": ["By Löwdin's projections, Br1's p orbital along the axis of Vzz holds 1.64 electrons, and the two across it 1.83 each on average; Br2's p orbital along the axis of Vzz holds 1.65 electrons, and the two across it 1.83 each on average; Br3's p orbital along the axis of Vzz holds 1.67 electrons, and the two across it 1.80 each on average. These counts move charge from anions to cations, so they compare only between sites with like neighbours, and to about 0.03 electron. In our tests an imbalance of under 0.2 electron followed the gradient poorly.", "Where the asymmetry is near 1, Vzz's sign and axis say little.", "The remaining notes are on the crystal's structure and ground state.", "An estimate puts this formula's other structure higher. It rests on a stored DFT result in the DFT code's r²SCAN, shifted by a fit to the scale of the DFT code's r²SCAN+rVV10. Only the shift depends on a structure that a learned potential relaxed."]}, "run_times": {"this_property": ["r²SCAN+rVV10 single point with electric field gradients (14 atoms, 96 k-points): 9 s on 16 vCPUs (AMD EPYC).", "r²SCAN+rVV10 single point (14 atoms, 96 k-points): 10 s on 16 vCPUs (AMD EPYC).", "Together these used 5.1 vCPU-minutes."]}}